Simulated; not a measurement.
{"step": "Hf(cyclo[C(CH2)CHCHCHCH])* → Hf* + cyclo[C(CH2)CHCHCHCH]*", "face": "HfSi(210)", "about": "Part of a network of reactions for the thermal atomic layer deposition of HfSi on itself. The slab was cut from the crystal at rev-vdW-DF2's lattice (a = 6.878, b = 3.778, c = 5.234 Å), and is 6.0 Å thick, with its lowest 42% of atoms held and Si outermost. In rev-vdW-DF2 it had the lowest surface energy of 39 endings of 9 low-index faces that aren't polar, each in its smallest cell, at chemical potentials midway between those of the film's equilibria with its two neighbouring solids. In rev-vdW-DF2's tests of this slab with Cl, CO and an adatom, a finer k-mesh than the energies' moved an energy of adsorption by up to 0.004 eV (0.2%), a wider cell (where the site was the same) by 0.009 eV (0.5%), and more held layers by 0.07 eV (4.1%), where the percentages are of those energies' mean size.", "method": "Plane-wave PAW DFT in our DFT code. rev-vdW-DF2 made the structures and vibrations, from starts that learned potentials proposed, and r²SCAN+rVV10, optB88-vdW and RPBE are single points on those structures. optB88-vdW is close kin to rev-vdW-DF2, so their agreement shows little, and RPBE has no dispersion, so it binds large fragments too weakly. A star marks what is adsorbed. Each fragment is alone in its cell on a clean face, where a film that grows is crowded and rough. Energies are electronic, with no zero-point energy unless they say so. The slab is Hf24Si24, with its lowest 20 atoms held, in a cell of 1.07 nm² by 22.5 Å, with a dipole correction. Its k-mesh is 2×2 shifted for structures and 3×3 for energies, which are extrapolated from a Gaussian smearing of 0.2 eV. Each energy had a search for lower electronic states. rev-vdW-DF2's also tested for a magnet, and the other methods have spin only where it found one. Wavenumbers are with the slab held still, so by the reduced mass the stretch of a bond to one of its atoms is too low, by up to about half where that atom is much the lighter. Reactants and products are each at their lowest found, and apart, from runs that aren't among those timed here. Atoms count as bonded within 1.22 times the sum of their covalent radii plus 0.1 Å, and hollows of different stacking aren't told apart.", "search": "The learned potential PET-MAD began 64 scans, and refined the lowest, which it also tried at 24 other places. Another learned potential climbed from 32 copies of the lowest tops. DFT tried 3 of the lowest paths, and a lower one may exist. Moves between sites and conformers are taken to be faster than the step. One calculator jumped between all these structures, which is the likely cause of any warning on its trajectory's energy.", "known_errors": ["Against 15 barriers of small molecules on Ru, Rh, Ir and NiAl, derived from measurements (three are those of functionals that match molecular beams, one of them RPBE), the mean absolute error was 0.41 eV (46% of the mean size) in rev-vdW-DF2, 0.50 (55%) in r²SCAN+rVV10, 0.35 (39%) in optB88-vdW and 0.16 (18%) in RPBE. On average rev-vdW-DF2 put the 7 from the gas 0.56 eV (77%) too low, the 5 splittings on the surface 0.29 eV (31%) too low and the 3 recombinations 0.28 eV (22%) too high. In rev-vdW-DF2, 29 differences between them of over 0.2 eV (0.87 on average) were 58% off, and 86% had the right sign. So rev-vdW-DF2 missed our pass mark (0.2 eV and 25%, with differences under 50% off and 85% right in sign). RPBE met it. Trends between faces are barely tested. No measured case had a halogen, a precursor or a large ligand, or was on Mo or a silicide.", "In all 26 whole reactions that were checked against tabulated enthalpies (of metal halides, carbonyls and RuO₄), all four methods put the way from the gaseous precursor to the film too far uphill, by a mean 1.6 to 1.9 eV a molecule (47% to 57% of the mean size). Their spread doesn't show this error, and how it's shared among the steps is unknown.", "A random 162 steps were searched again on PET-MAD alone, about three times as hard and from another seed. In rev-vdW-DF2 its top was over 0.1 eV lower (about 14% of a typical barrier) in 24, and that much higher in 11. Only 10 of the lower ones were converged saddles that lead to the products, and those were at most 0.5 eV lower.", "As a test of the program alone, VASP made r²SCAN+rVV10 single points on the same structures for 1099 steps of smaller fragments without spin. Its barriers differed from our DFT code's by a mean 0.004 eV (0.6% of their mean size), and by at most 0.03."], "outcome": "The top is a saddle that was converged on DFT's forces, with a negative curvature along its mode. DFT relaxations from its two sides gave the structures before and after it. Those could stop at 0.05 eV/Å, so either may be a shelf and no true minimum.", "top_above_the_reactants_eV": {"rev-vdW-DF2": 2.76, "r²SCAN+rVV10": 3.17, "optB88-vdW": 2.7, "RPBE": 3.02, "range": "0.47 eV, 16% of their mean size (0.47 eV without RPBE)"}, "reaction_energy_eV": {"rev-vdW-DF2": 1.7, "r²SCAN+rVV10": 2.1, "optB88-vdW": 1.71, "RPBE": 2.04, "range": "0.40 eV, 21% of their mean size (0.40 eV without RPBE)", "signs": "agree"}, "rates": {"about": "By transition-state theory, at kT/h over the highest in free energy of the top and the two sides, with no tunnelling, diffusion or count of equivalent paths. Where two fragments meet, a constant is per site, and is to be multiplied by both coverages. The adsorbate's atoms vibrate harmonically on a rigid slab, with imaginary modes and those under 50 cm⁻¹ raised to that, which understates the entropy of what is loosely bound.", "°C": [200, 300, 400], "forward": {"rev-vdW-DF2_zero_point_change_to_the_top_eV": -0.06, "rev-vdW-DF2_prefactor_over_the_top_at_300_°C_per_s": "7.1e+12", "log10_rate_constant_per_s": {"rev-vdW-DF2": [-16.0, -11.0, -7.4], "r²SCAN+rVV10": [-20.4, -14.5, -10.4], "optB88-vdW": [-15.4, -10.4, -6.9], "RPBE": [-18.8, -13.2, -9.3], "range": [5.0, 4.1, 3.5], "range_without_RPBE": [5.0, 4.1, 3.5]}}, "backward": {"rev-vdW-DF2_zero_point_change_to_the_top_eV": -0.08, "rev-vdW-DF2_prefactor_over_the_top_at_300_°C_per_s": "1.7e+13", "log10_rate_constant_per_s": {"rev-vdW-DF2": [2.7, 4.6, 5.9], "r²SCAN+rVV10": [2.6, 4.5, 5.9], "optB88-vdW": [3.4, 5.2, 6.4], "RPBE": [3.5, 5.3, 6.5], "range": [0.9, 0.8, 0.6], "range_without_RPBE": [0.8, 0.7, 0.5]}}}, "in_rev-vdW-DF2": {"apart": {"Hf(cyclo[C(CH2)CHCHCHCH])*": "Hf to 4 Hf and 2 Si; C to 1 Hf", "Hf*": "Hf to 4 Hf and 2 Si", "cyclo[C(CH2)CHCHCHCH]*": "C to 1 Si; C to 1 Hf (×5)"}, "along_the_path": {"before": {"eV_against_the_top_on_the_structures_mesh": -1.97, "parting_Hf1–C6_Å": 2.51, "bonded": "Hf to 3 Hf and 2 Si; C to 1 Si"}, "top": {"eV_against_the_top_on_the_structures_mesh": 0.0, "parting_Hf1–C6_Å": 3.55, "bonded": "Hf to 4 Hf and 2 Si; C to 1 Si; C to 1 Hf"}, "after": {"eV_against_the_top_on_the_structures_mesh": -0.91, "parting_Hf1–C6_Å": 4.48, "bonded": "Hf to 4 Hf and 2 Si; C to 1 Si; C to 1 Hf (×5)"}}, "at_the_top": {"bonds_to_the_slab_Å": {"Hf1–Si(s)": [2.49, 2.84], "Hf1–Hf(s)": [3.06, 3.1, 3.11, 3.78], "C2–Si(s)": [1.98], "C12–Hf(s)": [2.39]}, "own_bonds_Å": {"C2–C5": 1.47, "C5–C6": 1.42, "C6–C8": 1.42, "C8–C10": 1.4, "C5–C12": 1.44, "C10–C12": 1.44}, "bader_charge_e": -0.61, "bader_charges_e": {"Hf1": 0.51, "C2": -0.53, "C5": -0.05, "C6": -0.11, "C8": -0.04, "C10": -0.12, "C12": -0.3}, "work_function_eV": {"clean": 4.4, "with_it": 3.94}, "d_band_centre_of_the_bonded_atoms_when_clean_eV": 1.41, "largest_move_of_a_slab_atom_Å": 0.42, "wavenumbers_cm-1": "41i 52 61 71 90 114 146 189 283 328 462 578 609 625 642 679 714 719 817 836 910 991 1000 1006 1031 1061 1190 1206 1314 1350 1382 1397 1442 2955 3004 3011 3064 3113 3131", "structure_Å": "Hf1 0.00 0.00 1.32; C2 1.47 3.84 2.06; H3 0.57 3.43 2.54; H4 1.55 4.91 2.28; C5 2.70 3.08 2.35; C6 2.81 1.70 2.65; H7 1.99 1.05 2.97; C8 4.19 1.35 2.67; H9 4.59 0.36 2.88; C10 4.94 2.50 2.37; H11 6.03 2.58 2.44; C12 4.03 3.59 2.15; H13 4.29 4.65 2.26; Si(s) -0.36 -0.30 -1.13; Hf(s) 2.03 0.95 -0.83; Hf(s) -1.85 -2.48 -0.84; Hf(s) -0.97 2.31 -0.44; Hf(s) 1.39 -2.18 -0.40; Si(s) -2.55 0.17 0.10; Si(s) 1.36 3.57 0.10; Hf(s) 4.25 3.53 -0.23"}}, "run_times": ["a search for a fragment's poses with the learned potential PET-MAD (61 atoms): 738 s on 16 vCPUs (Intel Xeon).", "a search for a step's saddles with the learned potential PET-MAD (61 atoms): 2,954 s on 16 vCPUs (Intel Xeon).", "rev-vdW-DF2 search for a saddle and its ends in our DFT code, with the learned potential PET-MAD choosing the steps, 2 runs (61 atoms): 667 to 790 s each on 16 vCPUs (AMD EPYC, Intel Xeon).", "rev-vdW-DF2 relaxation of a slab in our DFT code (48 atoms): 69 s on 16 vCPUs (Intel Xeon).", "rev-vdW-DF2 single point on a slab in our DFT code, with a search for lower electronic states, 3 runs (48 to 61 atoms): 25 to 287 s each on 16 vCPUs (AMD EPYC, Intel Xeon).", "r²SCAN+rVV10 single point on a slab in our DFT code, with a search for lower electronic states, 2 runs (48 to 61 atoms): 90 to 144 s each on 16 vCPUs (AMD EPYC).", "optB88-vdW single point on a slab in our DFT code, with a search for lower electronic states, 2 runs (48 to 61 atoms): 50 to 171 s each on 16 vCPUs (AMD EPYC, Intel Xeon).", "RPBE single point on a slab in our DFT code, with a search for lower electronic states, 2 runs (48 to 61 atoms): 24 to 52 s each on 16 vCPUs (AMD EPYC).", "searches for saddles and their ends with a learned potential, and not DFT (61 atoms): 39 s on one shared H100.", "rev-vdW-DF2 force constants of an adsorbate by finite differences in our DFT code, 3 runs (61 atoms): 252 to 764 s each on 16 vCPUs (AMD EPYC, Intel Xeon)."]}